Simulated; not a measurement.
{"property": "hyperfine couplings of a paramagnetic defect, as ESR and ENDOR would see them", "host": "β-Ga₂O₃", "formula": "Ga2O3", "defect": "Be on a site of Ga next to Be on a site of Ga", "symbol": "Be_Ga–Be_Ga", "charge": -1, "spin_S": "1/2", "lies_on": "site 1 of Ga's 2 kinds (4 O at a mean 1.84 Å in the crystal) and site 1 of Ga's 2 kinds (4 O at a mean 1.84 Å in the crystal)", "method": "Every coupling is calculated by DFT, and not measured, in the plane-wave PAW program VASP 6.6.1 (a patched build), with the tensors as in Szász, Hornos, Marsman and Gali (Phys. Rev. B 88, 075202). Each is under its method's name: the screened hybrid HSE06; DD-PBE0, an unscreened hybrid with a share of 1/ε∞ = 0.265 of exact exchange (with ε∞ from r²SCAN in our DFT code); the meta-GGA r²SCAN; or the GGA PBEsol. With less exact exchange a trapped carrier tends to spread further. The cell has 170 sites, on r²SCAN's lattice from our DFT code, with the Γ point alone, a cutoff of 405 eV and the PAW files Be_sv, Ga_d_GW and O. The starting structure and the spin came from an earlier search over sites, shapes and spins, in r²SCAN and HSE06 in our DFT code. HSE06 relaxed it at that spin, aiming at forces under 0.05 eV/Å. Each method was then made self-consistent at that one structure and spin, from HSE06's orbitals. The contact term includes VASP's perturbative term for the core's polarisation at O, which VASP finds with a GGA's potential in every method. It leaves out the frozen core's polarisation at Ga. The calculation is scalar-relativistic, with no spin–orbit coupling, and so has no g shift and no orbital term. It has no vibrations either. Nuclear spins, moments and abundances are from EasySpin's table, after Stone (IAEA INDC(NDS)-0658 and 0650).", "lab_check": "For nuclei other than transition-metal guests' own, the method passed its check against 73 measured couplings of 45 centres: HSE06's median error in a coupling's size was 7%, with 65 within 30%. DD-PBE0's was 7%, r²SCAN's 10% and PBEsol's 19%. HSE06's median error in 16 measured quadrupole couplings' sizes was 8%, and 58 of 71 centres had the point group of their source's model. Signs weren't checked, and many of the measured values were read from abstracts or from others' tables. Another 8 measured centres have no finished calculation.", "known_error": "In tests in HSE06 on a few centres, the largest coupling of the atom with the most spin changed by up to 7% in a cell twice as large (5 centres, in SiC, AlN, Si₃N₄ and HfO₂), by up to 3% with a higher cutoff and finer grids (9 centres), and by under 1% when relaxed further (10). In the first two of those tests, weaker couplings changed by up to 11% and 6%. All of those were at the Γ point. For five more centres in smaller cells of InGaZnO₄, In₂O₃ and ZnO, three of them at a mean-value point, the higher cutoff and finer grids changed none by over 4%. In narrower gaps the spin reaches further, and the errors are larger: for Se⁺ in Si, in PBEsol, 512 sites on a mesh changed the nearest Si's coupling by about 20%, and a weaker one by over a factor of two. Each PAW file was tested on a few small radicals or free ions, against all-electron X2C in PySCF in the same functional, with the coupling's operator by our own code. Each isotope below has VASP's error in a for the worst test with s-like spin, and for the worst with pure p or d spin, whose a comes from polarisation alone, where there was such a test. Those errors are percentages of the all-electron HSE06 value, and a positive one lies on the side away from zero. With p or d spin, much of r²SCAN's and PBEsol's difference from HSE06 in a is this error in the core's treatment, so b and the atoms' spins compare the functionals more fairly. The field gradients weren't tested in that way. Quadrupole couplings of B, Zn, Ga, Ge and In may be somewhat off. Searching 61 defects again, with three times the random moves, found a lower state at 7 of their 183 stable charges (4%).", "definitions": "Couplings are for H = S·A·I, with the state's whole spin S, and include the sign of the isotope's magnetic moment. The isotropic part a is the contact term. The axial part b is half of the dipolar principal value of largest size, so an axial tensor has a + 2b along its axis and a − b across it. At g = 2, 28.0 MHz splits a line by 1 mT. Vzz is the electric field gradient's principal value of largest size, and η is |Vxx − Vyy|/|Vzz|. In the methods other than HSE06, b and Vzz are from the principal values whose axes lie nearest to HSE06's. An atom's spin is the net spin, in electrons, of all the space that is nearer to it than to any other atom, so a vacancy's is shared among its neighbours. The parts by angular momentum are those within its PAW sphere, which misses much of a diffuse orbital and can take in some of a neighbour's. Places are in Å from the defect's middle. They and the axes are in the Cartesian frame of the primitive cell below. A small v is a vacancy.", "notes": ["The quadrupole coupling of Be may be somewhat too large, through its PAW file.", "In r²SCAN the a of Be is a little rough. "], "structure_in_HSE06": {"in_words": "One Be lies on a 4-fold site of Ga, with 4 O at 1.64 to 1.81 Å. One Be lies on a 4-fold site of Ga, with 4 O at 1.64 to 1.81 Å. Those two atoms are 3.13 Å apart.", "atoms_as_element_x_y_z_spin": ["Be 0.00 -1.57 0.00 -0.01", "Be 0.00 1.57 0.00 -0.01", "O -0.35 1.52 -1.60 0.02", "O -0.35 -1.52 -1.60 0.02", "O 0.96 -2.88 0.28 0.00", "O 0.97 2.88 0.29 0.00", "O -1.22 -1.53 1.19 0.01", "O -1.22 1.53 1.19 0.01", "O 0.87 0.00 0.27 0.89"]}, "spin_on_all_atoms_by_element": {"HSE06": {"Be": -0.02, "Ga": -0.01, "O": 1.03}, "DD-PBE0": {"Be": -0.02, "Ga": -0.01, "O": 1.03}, "r²SCAN": {"Be": -0.02, "Ga": -0.01, "O": 1.03}, "PBEsol": {"Be": -0.01, "Ga": -0.01, "O": 1.02}}, "isotopes": {"⁹Be": {"I": "3/2", "γ/2π_MHz/T": -5.983, "Q_barn": 0.0529, "natural_abundance_percent": 100.0, "tests_on_radicals": {"with s-like spin": {"all_electron_a_in_HSE06_MHz": -180, "VASP's_error_percent": {"HSE06": 0, "r²SCAN": -8, "PBEsol": 1}}, "VASP's_error_in_b_in_HSE06_percent": -4}}, "¹⁷O": {"I": "5/2", "γ/2π_MHz/T": -5.774, "Q_barn": -0.0256, "natural_abundance_percent": 0.038, "tests_on_radicals": {"with s-like spin": {"all_electron_a_in_HSE06_MHz": -275, "VASP's_error_percent": {"HSE06": 3, "r²SCAN": 15, "PBEsol": 6}}, "with pure p spin": {"all_electron_a_in_HSE06_MHz": -58.8, "VASP's_error_percent": {"HSE06": 5, "r²SCAN": 69, "PBEsol": 19}}, "VASP's_error_in_b_in_HSE06_percent": 2}}, "⁶⁹Ga": {"I": "3/2", "γ/2π_MHz/T": 10.248, "Q_barn": 0.171, "natural_abundance_percent": 60.108, "tests_on_radicals": {"with s-like spin": {"all_electron_a_in_HSE06_MHz": 1783, "VASP's_error_percent": {"HSE06": -1, "r²SCAN": -3, "PBEsol": 0}}, "with pure p spin": {"all_electron_a_in_HSE06_MHz": -310, "VASP's_error_percent": {"HSE06": 22, "r²SCAN": 31, "PBEsol": 5}}, "VASP's_error_in_b_in_HSE06_percent": -2}}}, "about_the_shells": "No symmetry was imposed on the runs. The approximate point group has those of the crystal's operations that keep the nearby atoms within 0.07 Å (0.2 Å in a flexible network, if its bonds match), and the main spins and their couplings within 15%, in HSE06 or on a mesh if one was run. Spins and tensors are averaged over it, since the supercell and its k-point often have less symmetry than the defect. Where they split like nuclei by more than that, the group found is too low. A shell is the nuclei of one element that lie about as far from the defect's middle and whose principal values match within about 5% of the largest, by symmetry or by chance. Its values are their mean, and its place, neighbours and axis are those of one of them. Only the defect's own atoms, those with the most spin and the most strongly coupled are given, and none that lies nearly as close to the defect's image in the next cell. The values are for one frozen structure, whose spin can be gathered on fewer atoms than ESR finds. A real centre that hops or tunnels between like distortions shows their average, and one on another of the host's sites may differ.", "approximate_point_group": "Cs", "shells": [{"nucleus": "⁹Be", "count": 2, "role": "the defect's own", "place_Å": "0.00 -1.57 0.00", "from_the_nearest_atom_with_the_most_spin_Å": 1.81, "neighbours": "4 O at 1.64 to 1.81 Å", "spin_on_each_atom": {"HSE06": -0.008, "DD-PBE0": -0.008, "r²SCAN": -0.009, "PBEsol": -0.007}, "spin_in_its_sphere_in_HSE06": {"s": -0.002, "p": -0.007}, "isotropic_a_MHz": {"HSE06": 3.14, "DD-PBE0": 3.12, "r²SCAN": 3.37, "PBEsol": 2.6}, "axial_b_MHz": {"HSE06": -1.22, "DD-PBE0": -1.23, "r²SCAN": -1.11, "PBEsol": -0.92}, "principal_values_in_HSE06_MHz": [4.57, 4.16, 0.7], "axis_of_b_in_HSE06": "0.48 0.86 0.15", "quadrupole_coupling_eQVzz/h_MHz": {"HSE06": 0.81, "DD-PBE0": 0.82, "r²SCAN": 0.74, "PBEsol": 0.65}, "η_in_HSE06": 0.5}, {"nucleus": "¹⁷O", "count": 1, "role": "the one with the most spin in HSE06", "place_Å": "0.87 0.00 0.27", "neighbours": "2 Be at 1.81 Å and 1 Ga at 2.12 Å", "spin_on_each_atom": {"HSE06": 0.889, "DD-PBE0": 0.896, "r²SCAN": 0.829, "PBEsol": 0.695}, "spin_in_its_sphere_in_HSE06": {"s": 0.014, "p": 0.714}, "isotropic_a_MHz": {"HSE06": -61.0, "DD-PBE0": -62.4, "r²SCAN": -111, "PBEsol": -34.5}, "core's_part_of_a_in_HSE06_MHz": 114, "axial_b_MHz": {"HSE06": -133, "DD-PBE0": -134, "r²SCAN": -125, "PBEsol": -104}, "principal_values_in_HSE06_MHz": [-327, 73.4, 70.9], "axis_of_b_in_HSE06": "-0.21 0.00 0.98", "quadrupole_coupling_eQVzz/h_MHz": {"HSE06": -13.5, "DD-PBE0": -13.6, "r²SCAN": -12.2, "PBEsol": -9.14}, "η_in_HSE06": 0.08}, {"nucleus": "⁶⁹Ga", "count": 1, "place_Å": "2.96 0.00 0.62", "from_the_nearest_atom_with_the_most_spin_Å": 2.12, "neighbours": "6 O at 1.92 to 2.12 Å", "spin_on_each_atom": {"HSE06": -0.007, "DD-PBE0": -0.007, "r²SCAN": -0.007, "PBEsol": -0.006}, "spin_in_its_sphere_in_HSE06": {"s": -0.003, "p": -0.006}, "isotropic_a_MHz": {"HSE06": -46.1, "DD-PBE0": -45.7, "r²SCAN": -47.3, "PBEsol": -50.6}, "axial_b_MHz": {"HSE06": -0.99, "DD-PBE0": -1.0, "r²SCAN": -1.23, "PBEsol": -1.02}, "principal_values_in_HSE06_MHz": [-48.1, -45.5, -44.8], "axis_of_b_in_HSE06": "1.00 0.00 -0.05", "quadrupole_coupling_eQVzz/h_MHz": {"HSE06": 17.3, "DD-PBE0": 17.5, "r²SCAN": 15.4, "PBEsol": 12.8}, "η_in_HSE06": 0.9}, {"nucleus": "¹⁷O", "count": 1, "place_Å": "0.52 0.00 2.89", "from_the_nearest_atom_with_the_most_spin_Å": 2.64, "neighbours": "3 Ga at 1.84 to 1.94 Å", "spin_on_each_atom": {"HSE06": 0.057, "DD-PBE0": 0.054, "r²SCAN": 0.08, "PBEsol": 0.114}, "spin_in_its_sphere_in_HSE06": {"s": 0.002, "p": 0.051}, "isotropic_a_MHz": {"HSE06": -14.5, "DD-PBE0": -14.7, "r²SCAN": -18.4, "PBEsol": -11.9}, "core's_part_of_a_in_HSE06_MHz": 8.64, "axial_b_MHz": {"HSE06": -10.5, "DD-PBE0": -10.1, "r²SCAN": -14.1, "PBEsol": -18.6}, "principal_values_in_HSE06_MHz": [-35.5, -4.05, -3.99], "axis_of_b_in_HSE06": "-0.22 0.00 0.98", "quadrupole_coupling_eQVzz/h_MHz": {"HSE06": 5.19, "DD-PBE0": 5.23, "r²SCAN": 4.62, "PBEsol": 4.1}, "η_in_HSE06": 0.03}, {"nucleus": "¹⁷O", "count": 2, "place_Å": "-0.35 -1.52 -1.60", "from_the_nearest_atom_with_the_most_spin_Å": 2.7, "neighbours": "1 Be at 1.64 Å and 2 Ga at 1.90 to 1.93 Å", "spin_on_each_atom": {"HSE06": 0.021, "DD-PBE0": 0.019, "r²SCAN": 0.029, "PBEsol": 0.047}, "spin_in_its_sphere_in_HSE06": {"p": 0.018}, "isotropic_a_MHz": {"HSE06": -2.49, "DD-PBE0": -2.57, "r²SCAN": -3.42, "PBEsol": -1.62}, "core's_part_of_a_in_HSE06_MHz": 3.07, "axial_b_MHz": {"HSE06": -3.96, "DD-PBE0": -3.81, "r²SCAN": -5.29, "PBEsol": -7.58}, "principal_values_in_HSE06_MHz": [-10.4, 1.51, 1.43], "axis_of_b_in_HSE06": "0.69 0.47 0.55", "quadrupole_coupling_eQVzz/h_MHz": {"HSE06": 4.84, "DD-PBE0": 4.83, "r²SCAN": 4.55, "PBEsol": 4.37}, "η_in_HSE06": 0.13}, {"nucleus": "⁶⁹Ga", "count": 2, "place_Å": "1.45 1.53 3.31", "from_the_nearest_atom_with_the_most_spin_Å": 3.45, "neighbours": "4 O at 1.83 to 1.87 Å", "spin_on_each_atom": {"HSE06": -0.001, "DD-PBE0": -0.001, "r²SCAN": -0.001, "PBEsol": -0.001}, "spin_in_its_sphere_in_HSE06": {"p": -0.001}, "isotropic_a_MHz": {"HSE06": -7.31, "DD-PBE0": -7.04, "r²SCAN": -11.2, "PBEsol": -13.5}, "axial_b_MHz": {"HSE06": 0.43, "DD-PBE0": 0.43, "r²SCAN": 0.49, "PBEsol": 0.55}, "principal_values_in_HSE06_MHz": [-7.82, -7.66, -6.46], "axis_of_b_in_HSE06": "0.04 0.36 0.93", "quadrupole_coupling_eQVzz/h_MHz": {"HSE06": 18.5, "DD-PBE0": 18.5, "r²SCAN": 18.1, "PBEsol": 18.1}, "η_in_HSE06": 0.54}, {"nucleus": "⁶⁹Ga", "count": 1, "place_Å": "-1.40 -0.01 2.55", "from_the_nearest_atom_with_the_most_spin_Å": 3.22, "neighbours": "6 O at 1.94 to 2.06 Å", "spin_on_each_atom": {"HSE06": -0.001, "DD-PBE0": -0.001, "r²SCAN": -0.001, "PBEsol": -0.001}, "isotropic_a_MHz": {"HSE06": -1.97, "DD-PBE0": -1.93, "r²SCAN": -2.82, "PBEsol": -4.23}, "axial_b_MHz": {"HSE06": 0.55, "DD-PBE0": 0.55, "r²SCAN": 0.57, "PBEsol": 0.47}, "principal_values_in_HSE06_MHz": [-2.55, -2.49, -0.87], "axis_of_b_in_HSE06": "-0.64 0.00 0.77", "quadrupole_coupling_eQVzz/h_MHz": {"HSE06": 7.67, "DD-PBE0": 7.71, "r²SCAN": 7.31, "PBEsol": 7.26}, "η_in_HSE06": 0.19}, {"nucleus": "⁶⁹Ga", "count": 2, "place_Å": "-0.08 -2.98 -2.84", "from_the_nearest_atom_with_the_most_spin_Å": 4.41, "neighbours": "6 O at 1.92 to 2.21 Å", "spin_on_each_atom": {"HSE06": 0.0, "DD-PBE0": 0.0, "r²SCAN": 0.0, "PBEsol": 0.0}, "isotropic_a_MHz": {"HSE06": -1.72, "DD-PBE0": -1.53, "r²SCAN": -3.44, "PBEsol": -5.25}, "axial_b_MHz": {"HSE06": 0.52, "DD-PBE0": 0.51, "r²SCAN": 0.6, "PBEsol": 0.65}, "principal_values_in_HSE06_MHz": [-2.28, -2.19, -0.68], "axis_of_b_in_HSE06": "-0.14 0.75 0.64", "quadrupole_coupling_eQVzz/h_MHz": {"HSE06": 11.8, "DD-PBE0": 11.9, "r²SCAN": 11.6, "PBEsol": 11.6}, "η_in_HSE06": 0.74}], "agreement_between_methods": {"about": "Each is against HSE06. The overlap is 1 − Σ|s − s′|/Σ(|s| + |s′|) over all atoms, and is 1 where their spins are the same. The counts and the mean are over the shells above that have a principal value of 5 MHz or more in HSE06, and the mean is of the changes' sizes, in the principal value whose axis lies nearest to that of HSE06's largest. DD-PBE0 has nearly HSE06's share of exact exchange in this host, so their agreement is little test.", "DD-PBE0": {"overlap_of_the_atoms'_spins": 0.99, "shells_with_the_same_sign_of_a": "5 of 5", "same_strongest_shell": true, "mean_change_in_the_largest_principal_value_percent": 2}, "r²SCAN": {"overlap_of_the_atoms'_spins": 0.94, "shells_with_the_same_sign_of_a": "5 of 5", "same_strongest_shell": true, "mean_change_in_the_largest_principal_value_percent": 26}, "PBEsol": {"overlap_of_the_atoms'_spins": 0.81, "shells_with_the_same_sign_of_a": "5 of 5", "same_strongest_shell": true, "mean_change_in_the_largest_principal_value_percent": 44}}, "host_crystal": {"space_group": "C2/m", "primitive_cell_Å": ["0.0000 3.0398 0.0000", "-1.3888 0.0000 5.6410", "6.1283 -1.5199 0.0022"], "supercell_matrix": [[-2, -2, -1], [-4, 1, 0], [1, -1, -2]], "nearest_image_Å": 12.6}, "run_times": ["a rough start in PBEsol or PBEsol+U, an HSE06 relaxation, and the couplings in HSE06 and then in the three other methods, in VASP (170 atoms): 11,018 s on 32 vCPUs (Intel Xeon)."]}